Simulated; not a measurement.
{"formula": "Na2Th(PO4)2", "space_group": "C2/c", "property": "vacancy", "of": {"defect": "O vacancy", "site": ["O", "8f", 0.2088, 0.3687, 0.2491], "charge": 0}, "method": {"name": "r²SCAN supercell, relaxed in a fixed cell", "program": "dft", "known_error": "In 25 pure metals the vacancy's energy was 0.3 eV from the measured one on average and up to 1.1 eV off, and O's in twelve oxides 0.8 eV and up to 1.9; no alloy or metallic compound was checked, and of magnetic compounds only two oxides, whose O vacancies were 0.3 and 0.9 eV too high."}, "notes": ["It is in a supercell of 104 atoms that repeats every 9.3 Å.", "In the compound the chemical potential of O is at most its element's, and wherever it is lower, the vacancy costs less by as much.", "Only the neutral defect was calculated, though in a crystal with a gap a charged one may cost less.", "An element's sites are numbered in the order in which the structure lists them.", "The values leave out spin–orbit coupling.", "The remaining notes are on the crystal's structure and ground state.", "The gap in r²SCAN is typically 20 to 30% too narrow, by our tests.", "With spin–orbit coupling a gap in r²SCAN is usually too narrow, so it needn't be nearer the real one than the gap without."], "caution": "The crystal's structure or ground state is in some doubt; see the notes after the results.", "values": {"formation_energy_with_its_atom_put_in_its_element_eV": 4.67, "the_same_with_no_atom_moved_eV": 5.2, "element_as": "O₂ molecules", "change_of_net_moment_muB": 0.0}, "structure": {"cell": {"a": 7.038, "b": 21.792, "c": 9.084, "beta": 111.24}, "sites": [["Na", "8f", 0.1072, 0.1891, 0.458], ["Na", "8f", 0.1262, 0.4372, 0.4954], ["Th", "4e", 0, 0.7029, 0.25], ["Th", "4e", 0, 0.9271, 0.25], ["P", "8f", 0.1798, 0.3106, 0.1495], ["P", "8f", 0.186, 0.0658, 0.1247], ["O", "8f", 0.0238, 0.3109, 0.4915], ["O", "8f", 0.035, 0.0809, 0.482], ["O", "8f", 0.1425, 0.1945, 0.9137], ["O", "8f", 0.1986, 0.2527, 0.2523], ["O", "8f", 0.2015, 0.0106, 0.233], ["O", "8f", 0.2088, 0.3687, 0.2491], ["O", "8f", 0.2219, 0.3785, 0.768], ["O", "8f", 0.2044, 0.4474, -0.0089]], "relaxed_in": "r²SCAN", "starting_structure": "a measured one from the Crystallography Open Database"}, "ground_state": {"method": "r²SCAN", "program": "dft", "energy_above_hull_meV_per_atom": 0, "magnetic_order": "none"}, "notes_on_the_results": {"notes": ["Of the sites that DFT relaxed, the cheapest is O6.", "Relaxing moves the nearest atom, P, by 0.16 Å inwards.", "The crystal's gap in r²SCAN is 5.62 eV, and the vacancy leaves 2.0 electrons in it, about 1.3 eV above the valence band.", "A learned potential (PET-OMat) gave DFT its first guesses. It also pushed the atoms around this vacancy to look for other minima, and the lowest that it reached in that way led DFT to the same energy as another starting structure. Also relaxed: O5, 0.20 eV higher (its largest move is Na's 0.30 Å and its highest filled level lies about 1.6 eV above the valence band); O8, 0.23 eV higher (its largest move is O's 0.35 Å and its highest filled level lies about 1.6 eV above the valence band); O4, 0.25 eV higher (its largest move is O's 0.47 Å, its shortest new contact is O–Th at 2.71 Å and its highest filled level lies about 1.4 eV above the valence band); O2, 0.27 eV higher; O1, 0.31 eV higher; O7, 0.37 eV higher; O3, 0.38 eV higher.", "The remaining notes are on the crystal's structure and ground state.", "The ground state's band edges weren't searched for again with spin–orbit coupling, so its gap with that may be too wide."]}, "run_times": {"this_property": ["The learned potential PET-OMat, relaxations of a supercell with a vacancy (103 atoms, 8 defect positions): 4.9 min on 16 vCPUs (AMD EPYC).", "r²SCAN relaxation in a fixed cell, 15 runs (6 k-points): from 34 s (104 atoms, 8 steps) to 2.0 min (103 atoms, 9 steps) on 16 vCPUs, summing to 19 min.", "r²SCAN single point, 39 runs: from 11 s (52 atoms, 24 k-points) to 89 s (103 atoms, 6 k-points, spin-polarised) on 16 vCPUs, summing to 31 min.", "r²SCAN single point (52 atoms, 12 k-points): 42 s on 4 vCPUs (Intel Xeon).", "Together these used 15 vCPU-hours.", "Its runs, timed or not, include those on the perfect crystal, but not any shared ones behind its element's energy."]}}